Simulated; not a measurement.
{"material": "amorphous As₂₄Te₇₆", "nominal_atomic_percent": {"As": 24.0, "Te": 76.0}, "how_its_cells_were_made": "A learned potential (a NEP) made 4 melts of about 100 atoms. Molecular dynamics on the forces of r²SCAN+rVV10, by the DFT code at Γ and a low cutoff, cooled them from 1200 to 300 K at 14 K/ps, under 0.3 GPa. The same functional and build, without spin, then relaxed each glass's atoms and volume at 0 K. The load was chosen to bring six trial glasses near their measured densities when a learned potential cooled them. So fast a quench leaves more disorder than a real glass has, and keeps some of its melt's bonds. The composition may really crystallise or unmix.", "cell": "Number 3 of 4. One cell's values scatter about the glass's.", "atoms_in_the_cell": {"As": 24, "Te": 76}, "structure": {"method": "A quench on DFT's forces, last relaxed in r²SCAN+rVV10 by the DFT code.", "cubic_cell_side_angstrom": 15.337, "positions_angstrom": {"As": [[11.15, 8.5, 14.18], [5.26, 5.72, 7.86], [4.47, 5.81, 1.01], [1.53, 13.25, 7.86], [13.53, 10.14, 11.43], [10.35, 1.77, 5.95], [12.36, 10.85, 9.36], [12.47, 8.51, 5.82], [4.39, 0.46, 3.84], [6.93, 11.58, 4.79], [11.52, 5.98, 8.86], [14.72, 2.51, 2.44], [0.9, 10.31, 4.49], [0.78, 0.53, 3.04], [5.33, 2.22, 12.07], [8.4, 10.71, 0.27], [4.85, 15.14, 11.95], [7.36, 3.53, 14.86], [5.4, 4.94, 14.19], [9.96, 14.44, 12.82], [15.27, 14.84, 0.87], [0.52, 7.2, 11.61], [5.84, 9.24, 8.13], [2.99, 11.97, 0.22]], "Te": [[6.28, 10.88, 10.1], [8.65, 13.22, 1.1], [1.89, 12.17, 12.2], [11.59, 0.4, 7.83], [8.48, 2.48, 3.23], [8.43, 10.38, 6.58], [1.68, 8.69, 2.56], [2.46, 7.87, 13.35], [14.99, 10.59, 14.67], [14.22, 5.65, 8.65], [9.24, 4.67, 13.31], [11.85, 12.84, 1.38], [14.45, 11.76, 1.78], [13.05, 4.1, 12.11], [7.22, 8.97, 12.43], [5.08, 6.76, 11.61], [11.08, 5.89, 14.96], [7.4, 9.27, 3.58], [9.12, 11.0, 13.11], [3.46, 3.09, 10.46], [0.96, 4.57, 3.11], [11.36, 7.27, 11.13], [2.08, 9.33, 6.65], [4.31, 10.98, 6.8], [0.94, 14.83, 11.75], [1.98, 6.02, 0.15], [13.03, 12.27, 12.85], [7.07, 6.1, 9.71], [6.69, 0.44, 2.57], [11.0, 13.26, 6.87], [10.36, 6.96, 6.32], [13.77, 8.06, 14.51], [8.78, 1.04, 11.5], [2.3, 12.55, 4.17], [0.62, 10.7, 10.34], [10.62, 3.63, 9.55], [10.19, 6.94, 3.58], [0.21, 4.9, 12.86], [10.73, 9.71, 1.13], [2.43, 3.79, 5.33], [6.04, 14.52, 14.21], [7.67, 4.75, 1.77], [14.87, 12.97, 6.1], [5.26, 11.9, 14.13], [8.76, 12.4, 8.47], [14.99, 14.29, 9.39], [13.99, 1.89, 10.74], [3.84, 2.83, 14.14], [11.48, 13.59, 10.85], [4.72, 3.11, 8.01], [12.06, 0.2, 2.28], [9.24, 12.3, 3.66], [7.54, 7.59, 14.98], [4.34, 11.81, 2.48], [5.45, 7.44, 4.29], [8.76, 3.1, 7.59], [6.82, 14.95, 10.2], [10.71, 1.71, 0.36], [14.39, 0.11, 5.04], [12.29, 3.52, 5.51], [2.47, 14.55, 0.02], [5.07, 14.86, 6.21], [10.18, 9.5, 9.91], [13.78, 9.01, 8.06], [11.93, 0.69, 13.48], [6.95, 5.68, 5.85], [14.59, 2.98, 8.2], [14.32, 6.75, 5.2], [14.39, 7.8, 2.63], [4.79, 3.02, 4.17], [11.43, 4.42, 3.07], [2.63, 0.2, 7.31], [0.04, 2.01, 15.29], [3.78, 8.74, 9.98], [5.04, 8.34, 0.56], [1.9, 6.62, 9.41]]}}, "density": {"method": "The volume that r²SCAN+rVV10 gave in the DFT code, after its own quench.", "known_error": "It wasn't checked against measurements of glasses with Sb or Te.", "g_per_cm3": 5.29}, "thermal_conductivity": {"method": "Calculated by the harmonic theory of Allen and Feldman, in r²SCAN+rVV10 without spin, by a plane-wave PAW code. That relaxed the cell's atoms again at its volume, to 0.003 eV/Å, and found its force constants by perturbation theory, at 300 eV and Γ. They were interpolated to 4×4×4 wavevectors, with the long-ranged forces of the Born charges. A mode's diffusivity sums its couplings to the others by the heat flux, and we gave that sum's delta function a Gaussian's standard deviation of 0.26 meV, which is four spacings of the lower half of the modes. The modes have Bose–Einstein statistics, and the structure is frozen at every temperature. Anharmonicity, the long free paths of sound waves, any electrons' heat and a film's interfaces are left out.", "known_error": "It usually reads low, and it failed its check on changes. For about 35 chalcogenide glasses and films at room temperature, it gave a median of about 0.75 of the measured value, and 0.6 to 1.15 for eight in ten. Most bulk selenides read about 0.7, as did Ge₂Sb₂Te₅, the best-measured film, while one laboratory's films and two Te-rich glasses mostly read high. It followed the changes among bulk Ge–Ga–Se glasses, but among like tellurides it did worse than assuming none. Other temperatures are unchecked, and many such glasses soften or crystallise below 600 K. Those checks were on cells that learned potentials had cooled, and none has tested cells that DFT cooled.", "cautions": ["Some of these results are doubtful; see the notes after them."], "at_300_k_w_per_m_k": 0.117, "along_x_y_and_z_at_300_k_w_per_m_k": [0.106, 0.121, 0.124], "by_temperature_w_per_m_k": {"100 K": 0.112, "150 K": 0.115, "200 K": 0.116, "250 K": 0.116, "300 K": 0.117, "400 K": 0.117, "500 K": 0.117, "600 K": 0.117}, "notes_on_the_results": {"cautions": ["In this cell, some interpolated modes away from Γ are imaginary, and are left out."]}}, "run_times": ["r²SCAN+rVV10 relaxation, perturbation theory with a field and Allen–Feldman sums in the DFT code (100 atoms): 5,384 s on 16 vCPUs (Intel Xeon)."]}